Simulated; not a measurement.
{"formula": "Bi2TeS2", "space_group": "R3m", "property": "point defect", "of": {"defect": "Sn on Bi's site", "site": ["Bi", "3a", 0, 0, 0.2097]}, "method": {"name": "r²SCAN+rVV10 supercell at one k-point, searched from several starting structures in PBEsol, corrected for its size, and set against HSE06's band edges", "program": "VASP 6.6.1, with our DFT code for the band edges and the permittivity, and pydefect 0.10.1 for the correction", "known_error": "Twenty donors' levels were 0.15 eV from measured ones on average, but the seven deeper than 0.1 eV were 0.4 off and the worst 1.4; formation energies were 0.5 eV off for Schottky and Frenkel pairs, nearly all in halides, and a like calculation of neutral oxygen vacancies was 0.8 eV off."}, "notes": ["Only the nearest neighbours are listed, so longer bonds may be left out.", "The remaining notes are on the crystal's structure and ground state.", "The ground state's two gaps alone don't show whether spin–orbit coupling has inverted the bands.", "Without spin–orbit coupling, the gap in r²SCAN+rVV10 of a compound of Pb, Bi or Po can be far wider than the real one, as it is in PbTe and Bi₂Te₃.", "With spin–orbit coupling a gap in r²SCAN+rVV10 is usually too narrow, unless the bands are inverted, so it needn't be nearer the real one than the gap without."], "caution": "Some of these results are doubtful; see the notes after them.", "values": {"host_band_gap_eV": 1.16, "stable_charges": [1, -1], "transition_levels": [{"charges": "+1/-1", "above_valence_band_eV": 0.78, "below_conduction_band_eV": 0.38}], "formation_energy_with_fermi_level_at_valence_band_top_eV": {"+1": -0.38, "0": 0.53, "-1": 1.17}, "formation_energy_with_fermi_level_in_mid_gap_eV": 0.2, "growth_for_these_energies": {"favours_the_defect": "most", "chemical_potentials_from_elements_at_0_K_eV": {"Sn": -0.52, "Bi": -0.35}, "in_equilibrium_with": ["the phases into which the crystal would decompose, in its place", "solid Bi₂S₃ from the Materials Project", "solid Sn₂S₃ from the Materials Project"]}, "capture_of_a_carrier": {"charge_before": -1, "captures": "hole", "zero_phonon_line_eV": 0.64, "relaxation_energy_eV": 0.33, "mean_phonon_energy_meV": 21, "huang_rhys_factor": 15.8, "classical_barrier_to_nonradiative_capture_eV": 0.07, "emission_peak_if_radiative_eV": null, "emission_width_at_300_K_eV": null}}, "structure": {"cell": {"a": 4.135, "c": 29.173}, "sites": [["Bi", "3a", 0, 0, 0], ["Bi", "3a", 0, 0, 0.2097], ["Te", "3a", 0, 0, 0.3957], ["S", "3a", 0, 0, 0.6035], ["S", "3a", 0, 0, 0.829]], "relaxed_in": "r²SCAN+rVV10", "starting_structure": "a calculated one, made by putting other elements into a structure from the Materials Project or the Crystallography Open Database and relaxing it with the learned potential PET-OMat"}, "ground_state": {"method": "r²SCAN+rVV10", "program": "our DFT code", "energy_above_hull_meV_per_atom": 21, "magnetic_order": "none"}, "notes_on_the_results": {"notes": ["Charges from +1 to −1 were calculated, in a supercell of 50 atoms whose images lie 10.9 Å apart. There, at one mean-value k-point, away from Γ, VASP relaxed ten defect structures with PBEsol, and then, with r²SCAN+rVV10, the best at each charge that the defect held. A relaxation stops, often at its first step in the second functional, once it is predicted to gain under 4 meV more in the first or 8 meV in the second, and that gain is counted. One that runs out of steps may have up to 50 meV left. The size correction (after Kumagai and Oba) uses a static permittivity of 14 to 89 by axis. Of two sites it is on the one that is lowest at a charge of −1, by 0.00 eV in PBEsol. Its other charges were started only there, and on another site its levels may differ.", "Aligned by the mean electrostatic potential, HSE06's valence-band top lies 0.18 eV below r²SCAN+rVV10's, and its conduction-band bottom 0.06 eV above r²SCAN+rVV10's, whose gap is 0.92 eV with the supercell's settings. These values leave out spin–orbit coupling, which narrows the ground state's gap by 0.73 eV. Unless it is said below, a deep level stays put while those edges move, so its depth changes by that edge's shift.", "The level (+1/−1) takes more than one electron at once (negative U), and there the charge 0 lies 0.14 eV higher.", "At a charge of −1, it has 6 S at 2.80 to 3.04 Å, where Bi had 6 S at 2.76 to 2.97 Å. At a charge of +1, it has 6 S at 2.55 to 2.74 Å, where Bi had 6 S at 2.76 to 2.97 Å.", "These energies put the crystal 21 meV per atom above its competing phases of other formulas, which is within the functional's error, so it is taken as level with them, which narrows the chemical potentials' range or fixes them.", "At a charge of −1 the defect can capture a hole from the valence-band top, which frees 0.64 eV. The atoms then move, by 2.7 amu^½ Å in mass-weighted distance, and give 0.33 eV to phonons, so the emission peaks at 0.31 eV. Of that relaxation, 0.08 eV is the correction for the cell's size, mostly for the ions' polarisation beyond it. The motion and its forces are only those within the cell. By the forces that set off that motion, the phonons' mean energy is 21 meV, and so the Huang–Rhys factor is 16. That makes the band 0.19 eV wide at half its height in the cold, and 0.31 eV at 300 K. The two states' parabolas cross 0.07 eV up, which is the classical barrier to capture without light. Any error in HSE06's gap passes into these energies. This capture is at the level (0/−1), 0.64 eV above the valence-band top and 0.52 eV below the conduction-band bottom. That isn't among the levels above, since the state at a charge of 0 misses being stable by 0.14 eV where it comes nearest. In that state, with one unpaired electron, it has 6 S at 2.66 to 2.93 Å, where Bi had 6 S at 2.76 to 2.97 Å. Stiff modes rule the phonons' mean energy, so the Huang–Rhys factor is a lower bound. By these energies so much of what the capture frees goes to phonons that it would hardly give light, so its peak and width are only for information. In our tests in GaN, this method's emission peaks were 0.15 to 0.9 eV too low.", "With the Fermi level less than 0.38 eV above the valence-band top its energy is below zero, so it would form until it had pushed the Fermi level back."]}, "run_times": {"this_property": ["Our DFT code, r²SCAN single point, 2 runs (5 atoms): 4 s (100 k-points) and 9 s (338 k-points) on 4 vCPUs.", "Our DFT code, r²SCAN single point with band energies, 3 runs (5 atoms): from 5 s (200 k-points, bands at 7 k-points) to 20 s (200 k-points, bands at 104 k-points) on 4 vCPUs (Intel Xeon), summing to 31 s.", "Our DFT code, HSE06 single point with band energies (5 atoms, 121 k-points, bands at 4 k-points): 70 s on 16 vCPUs (Intel Xeon).", "Our DFT code, r²SCAN DFPT Γ-point phonons, permittivity and Born charges with their ground state (5 atoms, 200 k-points, 675-point k-mesh for the density and further k-points of its own for the field's response): 1.7 min on 4 vCPUs (AMD EPYC).", "pydefect, finite-size charge corrections, 10 runs: 2 to 5 s each on 4 vCPUs (AMD EPYC), summing to 27 s.", "Its runs, timed or not, include those on the perfect crystal, and any on an element, but not those behind its hull of competing phases."]}}